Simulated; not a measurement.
{"series": "XPS lines: the dangling bond left at site 115 in a stack of SiO₂ on Si(001) (model 3), and in stacks of the same bonding, by the channel's share of Ge", "what_changes": "the channel's share of Ge. The atom with the hole differs too, as each member says", "about": "These values are gathered from the members' own records, and the series may have further members that aren't given here. A pair of members is compared in the methods that have both. The methods disagree on it if two put it in opposite orders, each by more than any stated margin, and it's otherwise too close to tell if one is within that margin. Signs are counted likewise. A percentage is null where the mean size is within the margin. Agreement between methods doesn't show that they're right.", "quantities": [{"quantity": "the change that the defect makes in an atom's O 1s binding energy, in eV, with the defect in charge −1", "methods_and_checks": [{"for": ["0%: a dangling bond on O, backed by one Si (built at H115), 5.5 Å into the amorphous SiO₂ from interface 1: O114, 0.0 Å from the defect's centre, with bonds to one Si"], "about": "XPS binding energies by ΔSCF in VASP 6.6.1, with plane waves to 420 eV and PAW potentials, in the screened hybrid HSE06, the meta-GGA r²SCAN and the GGA PBEsol, each self-consistent. A binding energy is the total energy with one core electron taken from one atom, less the ground state's, with the atoms held. The valence electrons relax about the hole. The hole is spherical and has no spin, and the other core electrons are frozen, so there are no multiplets, spin–orbit splittings, satellites or widths. The structures were relaxed beforehand in our DFT code's HSE06. The runs have the one k-point (¼, ¼, ¼). The electron leaves the cell, and the hole's periodic images are removed by this study's own solution of Komsa and Pasquarello's model, with the layers' calculated optical permittivities. That leaves a lone hole at its nearest interface, with the thick layer on each side going on for ever, and with any layer of under 8.5 Å between them as it is. No layer has free carriers. The defect has the lowest form that a search found near its site, from starts that were built by rule or proposed by learned potentials. It's named as it was built, and its bonds show what it became. Only a few of the added and near atoms have a hole. Most near ones were picked for a bond to an added atom or for the largest change of their potential in our DFT code, so they aren't typical. Each charge has the spin that a search for lower electronic states found in our DFT code, and keeps it with the hole. Of the charges that stayed at the defect, those given are up to three that HSE06 has lowest as the Fermi level crosses the gap of Si, with the one at its top, and the neutral one of a bare O vacancy. None under −4 was tried, and those over +4 only for some impurities and added protons. The defect's own images are removed by that model too, with static permittivities, and its cell is lined up with the clean stack at the far atoms. Each binding energy is calculated as a difference from the same line in a gas, and put on an absolute scale by the measured O 1s at 539.9 eV in H₂O (as given in Huang, J. Chem. Theory Comput., 20, 7990, 2024). A shift uses no measured value. The valence edge of Si is its bulk's, at the layer's middle in the clean stack, in each functional's own bands, and a crystal's includes spin–orbit coupling. Its distance from this cell's last filled level is our DFT code's, with r²SCAN's for PBEsol. A measurement from the Fermi level is higher by that level's height over the edge. Against measurements, this study's HSE06 values (r²SCAN's at metals) were off on average by 0.32 eV (28.4%) in 55 shifts of atoms at interfaces or defects (with the right sign in 50 of the 51 of 0.3 eV or more), 0.33 eV (12.1%) in 16 shifts between layers (with the right sign in 16 of the 16 of 0.3 eV or more) and 0.42 eV (42% of a typical shift of 1 eV) in 38 lines counted from another element's or from a metal's Fermi level. Our marks are 25% with nine right signs in ten for each of the first two groups, and 0.5 eV for the third. By those, the first misses. Without GeO₂'s values, whose miss led us to change Ge's PAW file, the first group was 0.29 eV (26.6%) off, and the first misses. 49 more measured values have no calculated one. A measured peak's assignment to a bonding is itself often inferred, and some were measured on another shell, as Ga's and Ge's 3d. Of the shifts in the first two groups, O's 12 were 0.50 eV (32.1%) off. As a test of the frozen core, HSE06's shifts between gas molecules were set against all-electron ΔSCF in PySCF: O 1s was, on average over 15 shifts, 0.02 eV (1%) off. Each value is one atom's, in one small model, and atoms of one bonding differ by a few tenths of an eV in a glass. The core is frozen but for the hole."}, {"for": ["25%: a dangling bond on O, backed by one Si (built at H115), 5.5 Å into the amorphous SiO₂ from interface 1: O114, 0.0 Å from the defect's centre, with bonds to one Si"], "about": "XPS binding energies by ΔSCF in VASP 6.6.1, with plane waves to 420 eV and PAW potentials, in the screened hybrid HSE06, the meta-GGA r²SCAN and the GGA PBEsol, each self-consistent. A binding energy is the total energy with one core electron taken from one atom, less the ground state's, with the atoms held. The valence electrons relax about the hole. The hole is spherical and has no spin, and the other core electrons are frozen, so there are no multiplets, spin–orbit splittings, satellites or widths. The structures were relaxed beforehand in our DFT code's HSE06. The runs have the one k-point (¼, ¼, ¼). The electron leaves the cell, and the hole's periodic images are removed by this study's own solution of Komsa and Pasquarello's model, with the layers' calculated optical permittivities. That leaves a lone hole at its nearest interface, with the thick layer on each side going on for ever, and with any layer of under 8.5 Å between them as it is. No layer has free carriers. The defect has the lowest form that a search found near its site, from starts that were built by rule or proposed by learned potentials. It's named as it was built, and its bonds show what it became. Only a few of the added and near atoms have a hole. Most near ones were picked for a bond to an added atom or for the largest change of their potential in our DFT code, so they aren't typical. Each charge has the spin that a search for lower electronic states found in our DFT code, and keeps it with the hole. Of the charges that stayed at the defect, those given are up to three that HSE06 has lowest as the Fermi level crosses the gap of Si₀.₇₅Ge₀.₂₅, with the one at its top, and the neutral one of a bare O vacancy. None under −4 was tried, and those over +4 only for some impurities and added protons. The defect's own images are removed by that model too, with static permittivities, and its cell is lined up with the clean stack at the far atoms. Each binding energy is calculated as a difference from the same line in a gas, and put on an absolute scale by the measured O 1s at 539.9 eV in H₂O (as given in Huang, J. Chem. Theory Comput., 20, 7990, 2024). A shift uses no measured value. The valence edge of Si₀.₇₅Ge₀.₂₅ is its bulk's, at the layer's middle in the clean stack, in each functional's own bands, and a crystal's includes spin–orbit coupling. Its distance from this cell's last filled level is our DFT code's, with r²SCAN's for PBEsol. A measurement from the Fermi level is higher by that level's height over the edge. Against measurements, this study's HSE06 values (r²SCAN's at metals) were off on average by 0.32 eV (28.4%) in 55 shifts of atoms at interfaces or defects (with the right sign in 50 of the 51 of 0.3 eV or more), 0.33 eV (12.1%) in 16 shifts between layers (with the right sign in 16 of the 16 of 0.3 eV or more) and 0.42 eV (42% of a typical shift of 1 eV) in 38 lines counted from another element's or from a metal's Fermi level. Our marks are 25% with nine right signs in ten for each of the first two groups, and 0.5 eV for the third. By those, the first misses. Without GeO₂'s values, whose miss led us to change Ge's PAW file, the first group was 0.29 eV (26.6%) off, and the first misses. 49 more measured values have no calculated one. A measured peak's assignment to a bonding is itself often inferred, and some were measured on another shell, as Ga's and Ge's 3d. Of the shifts in the first two groups, O's 12 were 0.50 eV (32.1%) off. As a test of the frozen core, HSE06's shifts between gas molecules were set against all-electron ΔSCF in PySCF: O 1s was, on average over 15 shifts, 0.02 eV (1%) off. Each value is one atom's, in one small model, and atoms of one bonding differ by a few tenths of an eV in a glass. The core is frozen but for the hole."}, {"for": ["50%: a dangling bond on O, backed by one Si (built at H115), 5.5 Å into the amorphous SiO₂ from interface 1: O114, 0.0 Å from the defect's centre, with bonds to one Si"], "about": "XPS binding energies by ΔSCF in VASP 6.6.1, with plane waves to 420 eV and PAW potentials, in the screened hybrid HSE06, the meta-GGA r²SCAN and the GGA PBEsol, each self-consistent. A binding energy is the total energy with one core electron taken from one atom, less the ground state's, with the atoms held. The valence electrons relax about the hole. The hole is spherical and has no spin, and the other core electrons are frozen, so there are no multiplets, spin–orbit splittings, satellites or widths. The structures were relaxed beforehand in our DFT code's HSE06. The runs have the one k-point (¼, ¼, ¼). The electron leaves the cell, and the hole's periodic images are removed by this study's own solution of Komsa and Pasquarello's model, with the layers' calculated optical permittivities. That leaves a lone hole at its nearest interface, with the thick layer on each side going on for ever, and with any layer of under 8.5 Å between them as it is. No layer has free carriers. The defect has the lowest form that a search found near its site, from starts that were built by rule or proposed by learned potentials. It's named as it was built, and its bonds show what it became. Only a few of the added and near atoms have a hole. Most near ones were picked for a bond to an added atom or for the largest change of their potential in our DFT code, so they aren't typical. Each charge has the spin that a search for lower electronic states found in our DFT code, and keeps it with the hole. Of the charges that stayed at the defect, those given are up to three that HSE06 has lowest as the Fermi level crosses the gap of Si₀.₅Ge₀.₅, with the one at its top, and the neutral one of a bare O vacancy. None under −4 was tried, and those over +4 only for some impurities and added protons. The defect's own images are removed by that model too, with static permittivities, and its cell is lined up with the clean stack at the far atoms. Each binding energy is calculated as a difference from the same line in a gas, and put on an absolute scale by the measured O 1s at 539.9 eV in H₂O (as given in Huang, J. Chem. Theory Comput., 20, 7990, 2024). A shift uses no measured value. The valence edge of Si₀.₅Ge₀.₅ is its bulk's, at the layer's middle in the clean stack, in each functional's own bands, and a crystal's includes spin–orbit coupling. Its distance from this cell's last filled level is our DFT code's, with r²SCAN's for PBEsol. A measurement from the Fermi level is higher by that level's height over the edge. Against measurements, this study's HSE06 values (r²SCAN's at metals) were off on average by 0.32 eV (28.4%) in 55 shifts of atoms at interfaces or defects (with the right sign in 50 of the 51 of 0.3 eV or more), 0.33 eV (12.1%) in 16 shifts between layers (with the right sign in 16 of the 16 of 0.3 eV or more) and 0.42 eV (42% of a typical shift of 1 eV) in 38 lines counted from another element's or from a metal's Fermi level. Our marks are 25% with nine right signs in ten for each of the first two groups, and 0.5 eV for the third. By those, the first misses. Without GeO₂'s values, whose miss led us to change Ge's PAW file, the first group was 0.29 eV (26.6%) off, and the first misses. 49 more measured values have no calculated one. A measured peak's assignment to a bonding is itself often inferred, and some were measured on another shell, as Ga's and Ge's 3d. Of the shifts in the first two groups, O's 12 were 0.50 eV (32.1%) off. As a test of the frozen core, HSE06's shifts between gas molecules were set against all-electron ΔSCF in PySCF: O 1s was, on average over 15 shifts, 0.02 eV (1%) off. Each value is one atom's, in one small model, and atoms of one bonding differ by a few tenths of an eV in a glass. The core is frozen but for the hole."}], "members": [{"member": "0%: a dangling bond on O, backed by one Si (built at H115), 5.5 Å into the amorphous SiO₂ from interface 1: O114, 0.0 Å from the defect's centre, with bonds to one Si", "HSE06": -5.24, "r²SCAN": -5.18, "PBEsol": -4.94}, {"member": "25%: a dangling bond on O, backed by one Si (built at H115), 5.5 Å into the amorphous SiO₂ from interface 1: O114, 0.0 Å from the defect's centre, with bonds to one Si", "HSE06": -5.26, "r²SCAN": -5.2, "PBEsol": -4.96}, {"member": "50%: a dangling bond on O, backed by one Si (built at H115), 5.5 Å into the amorphous SiO₂ from interface 1: O114, 0.0 Å from the defect's centre, with bonds to one Si", "HSE06": -5.25, "r²SCAN": -5.19, "PBEsol": -4.95}], "agreement": {"margin": 0.1, "all methods": {"on_each_member's_sign": {"agree": 3, "disagree": 0}, "on_each_pair's_order": {"agree": 0, "disagree": 0, "too_close_to_tell": 3}}, "r²SCAN against HSE06": {"on_each_member's_sign": {"agree": 3, "disagree": 0}, "on_each_pair's_order": {"agree": 0, "disagree": 0, "too_close_to_tell": 3}, "mean_difference": 0.06, "mean_absolute_difference_as_percent_of_the_mean_size": 1.1, "mean_absolute_difference_in_changes_between_members_as_percent_of_their_mean_size": null}, "PBEsol against HSE06": {"on_each_member's_sign": {"agree": 3, "disagree": 0}, "on_each_pair's_order": {"agree": 0, "disagree": 0, "too_close_to_tell": 3}, "mean_difference": 0.3, "mean_absolute_difference_as_percent_of_the_mean_size": 5.7, "mean_absolute_difference_in_changes_between_members_as_percent_of_their_mean_size": null}}}, {"quantity": "the change that the defect makes in an atom's Si 2p binding energy, in eV, with the defect in charge −1", "methods_and_checks": [{"for": ["0%: a dangling bond on O, backed by one Si (built at H115), 5.5 Å into the amorphous SiO₂ from interface 1: Si124, 1.5 Å from the defect's centre, with bonds to four O"], "about": "XPS binding energies by ΔSCF in VASP 6.6.1, with plane waves to 420 eV and PAW potentials, in the screened hybrid HSE06, the meta-GGA r²SCAN and the GGA PBEsol, each self-consistent. A binding energy is the total energy with one core electron taken from one atom, less the ground state's, with the atoms held. The valence electrons relax about the hole. The hole is spherical and has no spin, and the other core electrons are frozen, so there are no multiplets, spin–orbit splittings, satellites or widths. The structures were relaxed beforehand in our DFT code's HSE06. The runs have the one k-point (¼, ¼, ¼). The electron leaves the cell, and the hole's periodic images are removed by this study's own solution of Komsa and Pasquarello's model, with the layers' calculated optical permittivities. That leaves a lone hole at its nearest interface, with the thick layer on each side going on for ever, and with any layer of under 8.5 Å between them as it is. No layer has free carriers. The defect has the lowest form that a search found near its site, from starts that were built by rule or proposed by learned potentials. It's named as it was built, and its bonds show what it became. Only a few of the added and near atoms have a hole. Most near ones were picked for a bond to an added atom or for the largest change of their potential in our DFT code, so they aren't typical. Each charge has the spin that a search for lower electronic states found in our DFT code, and keeps it with the hole. Of the charges that stayed at the defect, those given are up to three that HSE06 has lowest as the Fermi level crosses the gap of Si, with the one at its top, and the neutral one of a bare O vacancy. None under −4 was tried, and those over +4 only for some impurities and added protons. The defect's own images are removed by that model too, with static permittivities, and its cell is lined up with the clean stack at the far atoms. Each binding energy is calculated as a difference from the same line in a gas, and put on an absolute scale by the measured Si 2p at 107.3 eV in SiH₄ (as given in Ozaki, arXiv:1607.05544, 2016). A shift uses no measured value. The valence edge of Si is its bulk's, at the layer's middle in the clean stack, in each functional's own bands, and a crystal's includes spin–orbit coupling. Its distance from this cell's last filled level is our DFT code's, with r²SCAN's for PBEsol. A measurement from the Fermi level is higher by that level's height over the edge. Against measurements, this study's HSE06 values (r²SCAN's at metals) were off on average by 0.32 eV (28.4%) in 55 shifts of atoms at interfaces or defects (with the right sign in 50 of the 51 of 0.3 eV or more), 0.33 eV (12.1%) in 16 shifts between layers (with the right sign in 16 of the 16 of 0.3 eV or more) and 0.42 eV (42% of a typical shift of 1 eV) in 38 lines counted from another element's or from a metal's Fermi level. Our marks are 25% with nine right signs in ten for each of the first two groups, and 0.5 eV for the third. By those, the first misses. Without GeO₂'s values, whose miss led us to change Ge's PAW file, the first group was 0.29 eV (26.6%) off, and the first misses. 49 more measured values have no calculated one. A measured peak's assignment to a bonding is itself often inferred, and some were measured on another shell, as Ga's and Ge's 3d. Of the shifts in the first two groups, Si's 36 were 0.20 eV (10.8%) off. As a test of the frozen core, HSE06's shifts between gas molecules were set against all-electron ΔSCF in PySCF: Si 2p was, on average over 5 shifts, 0.26 eV (12%) too large. Each value is one atom's, in one small model, and atoms of one bonding differ by a few tenths of an eV in a glass. The core is frozen but for the hole."}, {"for": ["25%: a dangling bond on O, backed by one Si (built at H115), 5.5 Å into the amorphous SiO₂ from interface 1: Si124, 1.5 Å from the defect's centre, with bonds to four O"], "about": "XPS binding energies by ΔSCF in VASP 6.6.1, with plane waves to 420 eV and PAW potentials, in the screened hybrid HSE06, the meta-GGA r²SCAN and the GGA PBEsol, each self-consistent. A binding energy is the total energy with one core electron taken from one atom, less the ground state's, with the atoms held. The valence electrons relax about the hole. The hole is spherical and has no spin, and the other core electrons are frozen, so there are no multiplets, spin–orbit splittings, satellites or widths. The structures were relaxed beforehand in our DFT code's HSE06. The runs have the one k-point (¼, ¼, ¼). The electron leaves the cell, and the hole's periodic images are removed by this study's own solution of Komsa and Pasquarello's model, with the layers' calculated optical permittivities. That leaves a lone hole at its nearest interface, with the thick layer on each side going on for ever, and with any layer of under 8.5 Å between them as it is. No layer has free carriers. The defect has the lowest form that a search found near its site, from starts that were built by rule or proposed by learned potentials. It's named as it was built, and its bonds show what it became. Only a few of the added and near atoms have a hole. Most near ones were picked for a bond to an added atom or for the largest change of their potential in our DFT code, so they aren't typical. Each charge has the spin that a search for lower electronic states found in our DFT code, and keeps it with the hole. Of the charges that stayed at the defect, those given are up to three that HSE06 has lowest as the Fermi level crosses the gap of Si₀.₇₅Ge₀.₂₅, with the one at its top, and the neutral one of a bare O vacancy. None under −4 was tried, and those over +4 only for some impurities and added protons. The defect's own images are removed by that model too, with static permittivities, and its cell is lined up with the clean stack at the far atoms. Each binding energy is calculated as a difference from the same line in a gas, and put on an absolute scale by the measured Si 2p at 107.3 eV in SiH₄ (as given in Ozaki, arXiv:1607.05544, 2016). A shift uses no measured value. The valence edge of Si₀.₇₅Ge₀.₂₅ is its bulk's, at the layer's middle in the clean stack, in each functional's own bands, and a crystal's includes spin–orbit coupling. Its distance from this cell's last filled level is our DFT code's, with r²SCAN's for PBEsol. A measurement from the Fermi level is higher by that level's height over the edge. Against measurements, this study's HSE06 values (r²SCAN's at metals) were off on average by 0.32 eV (28.4%) in 55 shifts of atoms at interfaces or defects (with the right sign in 50 of the 51 of 0.3 eV or more), 0.33 eV (12.1%) in 16 shifts between layers (with the right sign in 16 of the 16 of 0.3 eV or more) and 0.42 eV (42% of a typical shift of 1 eV) in 38 lines counted from another element's or from a metal's Fermi level. Our marks are 25% with nine right signs in ten for each of the first two groups, and 0.5 eV for the third. By those, the first misses. Without GeO₂'s values, whose miss led us to change Ge's PAW file, the first group was 0.29 eV (26.6%) off, and the first misses. 49 more measured values have no calculated one. A measured peak's assignment to a bonding is itself often inferred, and some were measured on another shell, as Ga's and Ge's 3d. Of the shifts in the first two groups, Si's 36 were 0.20 eV (10.8%) off. As a test of the frozen core, HSE06's shifts between gas molecules were set against all-electron ΔSCF in PySCF: Si 2p was, on average over 5 shifts, 0.26 eV (12%) too large. Each value is one atom's, in one small model, and atoms of one bonding differ by a few tenths of an eV in a glass. The core is frozen but for the hole."}, {"for": ["50%: a dangling bond on O, backed by one Si (built at H115), 5.5 Å into the amorphous SiO₂ from interface 1: Si124, 1.5 Å from the defect's centre, with bonds to four O"], "about": "XPS binding energies by ΔSCF in VASP 6.6.1, with plane waves to 420 eV and PAW potentials, in the screened hybrid HSE06, the meta-GGA r²SCAN and the GGA PBEsol, each self-consistent. A binding energy is the total energy with one core electron taken from one atom, less the ground state's, with the atoms held. The valence electrons relax about the hole. The hole is spherical and has no spin, and the other core electrons are frozen, so there are no multiplets, spin–orbit splittings, satellites or widths. The structures were relaxed beforehand in our DFT code's HSE06. The runs have the one k-point (¼, ¼, ¼). The electron leaves the cell, and the hole's periodic images are removed by this study's own solution of Komsa and Pasquarello's model, with the layers' calculated optical permittivities. That leaves a lone hole at its nearest interface, with the thick layer on each side going on for ever, and with any layer of under 8.5 Å between them as it is. No layer has free carriers. The defect has the lowest form that a search found near its site, from starts that were built by rule or proposed by learned potentials. It's named as it was built, and its bonds show what it became. Only a few of the added and near atoms have a hole. Most near ones were picked for a bond to an added atom or for the largest change of their potential in our DFT code, so they aren't typical. Each charge has the spin that a search for lower electronic states found in our DFT code, and keeps it with the hole. Of the charges that stayed at the defect, those given are up to three that HSE06 has lowest as the Fermi level crosses the gap of Si₀.₅Ge₀.₅, with the one at its top, and the neutral one of a bare O vacancy. None under −4 was tried, and those over +4 only for some impurities and added protons. The defect's own images are removed by that model too, with static permittivities, and its cell is lined up with the clean stack at the far atoms. Each binding energy is calculated as a difference from the same line in a gas, and put on an absolute scale by the measured Si 2p at 107.3 eV in SiH₄ (as given in Ozaki, arXiv:1607.05544, 2016). A shift uses no measured value. The valence edge of Si₀.₅Ge₀.₅ is its bulk's, at the layer's middle in the clean stack, in each functional's own bands, and a crystal's includes spin–orbit coupling. Its distance from this cell's last filled level is our DFT code's, with r²SCAN's for PBEsol. A measurement from the Fermi level is higher by that level's height over the edge. Against measurements, this study's HSE06 values (r²SCAN's at metals) were off on average by 0.32 eV (28.4%) in 55 shifts of atoms at interfaces or defects (with the right sign in 50 of the 51 of 0.3 eV or more), 0.33 eV (12.1%) in 16 shifts between layers (with the right sign in 16 of the 16 of 0.3 eV or more) and 0.42 eV (42% of a typical shift of 1 eV) in 38 lines counted from another element's or from a metal's Fermi level. Our marks are 25% with nine right signs in ten for each of the first two groups, and 0.5 eV for the third. By those, the first misses. Without GeO₂'s values, whose miss led us to change Ge's PAW file, the first group was 0.29 eV (26.6%) off, and the first misses. 49 more measured values have no calculated one. A measured peak's assignment to a bonding is itself often inferred, and some were measured on another shell, as Ga's and Ge's 3d. Of the shifts in the first two groups, Si's 36 were 0.20 eV (10.8%) off. As a test of the frozen core, HSE06's shifts between gas molecules were set against all-electron ΔSCF in PySCF: Si 2p was, on average over 5 shifts, 0.26 eV (12%) too large. Each value is one atom's, in one small model, and atoms of one bonding differ by a few tenths of an eV in a glass. The core is frozen but for the hole."}], "members": [{"member": "0%: a dangling bond on O, backed by one Si (built at H115), 5.5 Å into the amorphous SiO₂ from interface 1: Si124, 1.5 Å from the defect's centre, with bonds to four O", "HSE06": -2.72, "r²SCAN": -2.69, "PBEsol": -2.59}, {"member": "25%: a dangling bond on O, backed by one Si (built at H115), 5.5 Å into the amorphous SiO₂ from interface 1: Si124, 1.5 Å from the defect's centre, with bonds to four O", "HSE06": -2.73, "r²SCAN": -2.7, "PBEsol": -2.6}, {"member": "50%: a dangling bond on O, backed by one Si (built at H115), 5.5 Å into the amorphous SiO₂ from interface 1: Si124, 1.5 Å from the defect's centre, with bonds to four O", "HSE06": -2.72, "r²SCAN": -2.69, "PBEsol": -2.59}], "agreement": {"margin": 0.1, "all methods": {"on_each_member's_sign": {"agree": 3, "disagree": 0}, "on_each_pair's_order": {"agree": 0, "disagree": 0, "too_close_to_tell": 3}}, "r²SCAN against HSE06": {"on_each_member's_sign": {"agree": 3, "disagree": 0}, "on_each_pair's_order": {"agree": 0, "disagree": 0, "too_close_to_tell": 3}, "mean_difference": 0.03, "mean_absolute_difference_as_percent_of_the_mean_size": 1.1, "mean_absolute_difference_in_changes_between_members_as_percent_of_their_mean_size": null}, "PBEsol against HSE06": {"on_each_member's_sign": {"agree": 3, "disagree": 0}, "on_each_pair's_order": {"agree": 0, "disagree": 0, "too_close_to_tell": 3}, "mean_difference": 0.13, "mean_absolute_difference_as_percent_of_the_mean_size": 4.8, "mean_absolute_difference_in_changes_between_members_as_percent_of_their_mean_size": null}}}]}